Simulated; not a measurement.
{"formula": "FrGdMnSe3", "space_group": "Cmcm", "property": "electric field gradients and quadrupole couplings", "method": {"name": "r²SCAN+rVV10", "program": "dft", "known_error": "In our tests on 74 crystals, none a known magnet or with a U, 83 quadrupole couplings lay typically 10% from the measured ones, but small ones can be far off, and in four salts with nearly degenerate d orbitals Fe's Mössbauer splittings were mostly 1.6 to 3 times too large."}, "notes": ["The gradients are for atoms at rest. Vzz is the tensor's principal value of largest size. A coupling is the size of eQVzz/h, for the isotope's tabulated quadrupole moment Q (Stone, IAEA, INDC(NDS)-0833, 2021). A site's number counts its element's sites in the structure's order.", "Spin–orbit coupling is left out, which can move the gradients at and beside Gd. In our tests it moved some heavy elements' by next to nothing, and Bi's in Bi₂Se₃ by over half.", "The gradient at Gd is less sure than the known error says: in our tests on three metals, Gd's was 0.4 to 1.6 times the measured one.", "We haven't compared a gradient at Fr with measurement, so the known error doesn't cover it.", "The gradients are those of the magnetic state, whose order, uneven filling of the orbitals or slight distortion can give a site a gradient or an asymmetry that the structure's symmetry forbids. Where it makes a site's atoms differ, the largest is given. An NQR line leaves out the hyperfine field of that order, which would split it.", "The remaining notes are on the crystal's structure and ground state.", "Nearly all the compounds of Fr from which the hull is built are copies of like elements' compounds, so a missing competing phase is likelier than usual.", "Without a U, the gap in r²SCAN+rVV10 of a compound with moments on an open d shell can be several times too narrow.", "r²SCAN+rVV10 can choose the wrong magnetic order, or give one to a crystal that really has none."], "caution": "The crystal's structure or ground state is in some doubt; see the notes after the results.", "structure": {"cell": {"a": 4.213, "b": 16.066, "c": 11.123}, "sites": [["Fr", "4c", 0, 0.261, 0.25], ["Gd", "4a", 0, 0, 0], ["Mn", "4c", 0, 0.5408, 0.25], ["Se", "4c", 0, 0.9495, 0.25], ["Se", "8f", 0, 0.382, 0.5564]], "relaxed_in": "r²SCAN+rVV10", "starting_structure": "a guess, made by putting other elements into another crystal's structure, with its cell estimated from like compounds, by learned potentials and a fit to DFT's volumes"}, "values": {"sites": {"Fr": {"Vzz_1e21_V_per_m2": 14.6, "asymmetry": 0.34}, "Gd": {"Vzz_1e21_V_per_m2": 6.19, "asymmetry": 0.47, "isotope": "155Gd", "quadrupole_coupling_size_MHz": 190, "highest_NQR_line_MHz": 98.6}, "Mn": {"Vzz_1e21_V_per_m2": -3.46, "asymmetry": 0.28, "Vzz_axis": "along c", "isotope": "55Mn", "quadrupole_coupling_size_MHz": 27.6, "highest_NQR_line_MHz": 8.15}, "Se1": {"Vzz_1e21_V_per_m2": 5.58, "asymmetry": 0.33}, "Se2": {"Vzz_1e21_V_per_m2": 6.61, "asymmetry": 0.0}}}, "ground_state": {"method": "r²SCAN+rVV10", "program": "dft", "energy_above_hull_meV_per_atom": 0, "magnetic_order": "antiferromagnetic"}, "notes_on_the_results": {"notes": ["By Löwdin's projections, Mn's d orbitals hold 5.40 electrons, and dxy + dx²−y² − (dxz + dyz)/2 − dz² is −0.03, with z along the axis of Vzz. These counts move charge from anions to cations, so they compare only between sites with like neighbours, and to about 0.03 electron. A positive imbalance makes Vzz more positive, but uneven p orbitals, which aren't counted, often outweigh it.", "The remaining notes are on the crystal's structure and ground state.", "In its magnetic order, a distortion shifts atoms by up to 0.01 Å, which is averaged out in the structure that is given."]}, "run_times": {"this_property": ["r²SCAN+rVV10 single point with electric field gradients (24 atoms, 60 k-points, spin-polarised): 8.5 min on 16 vCPUs (Intel Xeon).", "r²SCAN+rVV10 single point (24 atoms, 60 k-points, spin-polarised): 11 min on 16 vCPUs (Intel Xeon).", "Together these used 5.1 vCPU-hours."]}}